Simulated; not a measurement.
{"formula": "ScPtSb", "space_group": "F-43m", "property": "infrared spectrum", "method": {"name": "r²SCAN, from the harmonic vibrations at Γ and the Born charges", "program": "dft", "known_error": "In our tests of r²SCAN on 200 measured infrared and Raman lines of 41 crystals, half of the frequencies were within 1.6% and nine in ten within 7%, soft ones worst, but no intensity was compared with a measurement."}, "notes": ["By symmetry, the optical modes are 2T2, seen in both Raman and infrared spectra.", "The values leave out spin–orbit coupling.", "The remaining notes are on the crystal's structure and ground state.", "With spin–orbit coupling a gap in r²SCAN is usually too narrow, so it needn't be nearer the real one than the gap without."], "caution": "The crystal's structure or ground state is in some doubt; see the notes after the results.", "structure": {"cell": {"a": 6.352}, "sites": [["Sc", "4a", 0, 0, 0], ["Pt", "4c", 0.25, 0.25, 0.25], ["Sb", "4b", 0.5, 0.5, 0.5]], "relaxed_in": "r²SCAN", "starting_structure": "a calculated one from the Materials Project"}, "values": {"infrared_active_lines": 2, "strongest_line_cm-1": 228, "its_intensity_km_per_mol": 221, "total_intensity_km_per_mol": 362, "highest_polar_longitudinal_frequency_cm-1": 236, "lines": [{"frequency_cm-1": 154, "symmetry": "T2", "relative_intensity": 64, "raman_active": true, "kinetic_energy": "Sb 58%, Pt 42%", "motion": "stretches Pt–Sb"}, {"frequency_cm-1": 228, "symmetry": "T2", "relative_intensity": 100, "raman_active": true, "kinetic_energy": "Sc 87%"}]}, "ground_state": {"method": "r²SCAN", "program": "dft", "energy_above_hull_meV_per_atom": 0, "magnetic_order": "none"}, "notes_on_the_results": {"notes": ["The Born charges, as means over directions and each element's atoms, are 1.85 for Sc, −2.80 for Pt and 0.94 for Sb. A flat surface's strongest phonon polariton, at which the permittivity is −1, lies at 236 cm⁻¹.", "The lines are at their harmonic, transverse frequencies. Stability away from Γ wasn't calculated. Intensities are areas, averaged over directions and for a mole of the formula as it's written. A relative one has the largest as 100. Only the main shares of the kinetic energy are given. A line with no motion named may still stretch bonds.", "The remaining notes are on the crystal's structure and ground state.", "Without spin–orbit coupling, a narrow gap in r²SCAN of a compound of Sb, Te, Hg or Tl can be too wide as well as too narrow."]}, "run_times": {"this_property": ["r²SCAN DFPT Γ-point phonons, permittivity and Born charges with their ground state (3 atoms, 7×7×7 k-mesh, 7×7×7 k-mesh for the density and further k-points of its own for the field's response): 21 s on 4 vCPUs (Intel Xeon)."]}}